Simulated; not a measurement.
{"formula": "Sr2Ir4GeSb3", "space_group": "P-4m2", "property": "plasma frequency and Fermi velocity", "method": {"name": "r²SCAN", "program": "The DFT code and BoltzTraP2 26.3.1", "known_error": "In our tests on 28 metals, its plasma frequencies missed the measured ones by 13% in the median and were mostly too high, most of all in the magnets Fe and FeSn, at 1.7 and 2.6 times the measured."}, "notes": ["BoltzTraP2 interpolated the bands from 105 irreducible k-points. The sums over the Fermi surface are at 300 K, without spin–orbit coupling. The plasma frequency is Drude's, unscreened. All electrons are taken to have one mean free path λ, which isn't calculated. Correlations that make electrons heavier are left out."], "values": {"plasma_frequency_eV": 3.54, "rms_fermi_velocity_1e5_m_per_s": 5.11, "resistivity_times_mean_free_path_1e-16_ohm_m2": 21.1, "lowest_plasma_frequency_eV": 1.48, "highest_plasma_frequency_eV": 4.21, "resistivity_times_mean_free_path_along_best_axis_1e-16_ohm_m2": 14.9, "resistivity_times_mean_free_path_along_worst_axis_1e-16_ohm_m2": 133}, "structure": {"cell": {"a": 4.439, "c": 10.755}, "sites": [["Sr", "2g", 0, 0.5, 0.2577], ["Ir", "1a", 0, 0, 0], ["Ir", "1b", 0.5, 0.5, 0], ["Ir", "2g", 0, 0.5, 0.6208], ["Ge", "1c", 0.5, 0.5, 0.5], ["Sb", "1d", 0, 0, 0.5], ["Sb", "2g", 0, 0.5, 0.8635]], "relaxed_in": "r²SCAN", "starting_structure": "a calculated one from the Alexandria database"}, "ground_state": {"method": "r²SCAN", "program": "dft", "energy_above_hull_meV_per_atom": 44, "magnetic_order": "none"}, "notes_on_the_results": {"notes": ["The plasma frequency is 4.21 eV in the ab plane and 1.48 along c, with a root mean square of 3.54. On their own k-mesh, these sums have 0.39 states per eV and atom at the Fermi level.", "The resistivity times λ is 14.9 × 10⁻¹⁶ Ω m² in the ab plane and 133 along c, with a harmonic mean of 21.1."]}, "run_times": {"this_property": ["r²SCAN single point with band energies (10 atoms, 200 k-points, bands at 50 k-points): 38 s on 4 vCPUs (AMD EPYC).", "r²SCAN single point with band energies, 2 runs (10 atoms, 200 k-points): 15 s (bands at 105 k-points) and 37 s (bands at 320 k-points) on 16 vCPUs (AMD EPYC).", "BoltzTraP2, band interpolation and Boltzmann transport, 2 runs (10 atoms, 8 bands): 5 s (105 irreducible k-points) and 6 s (50 irreducible k-points) on 4 vCPUs (Intel Xeon).", "Together these used 17 vCPU-minutes."]}}